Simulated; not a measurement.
{"formula": "MgZnSe2", "space_group": "Cm", "property": "point defect", "of": {"defect": "interstitial Mg"}, "method": {"name": "HSE06 supercell at one k-point, with the atoms held where r²SCAN+rVV10 left them after a search in PBEsol, and corrected for its size", "program": "VASP 6.6.1, with our DFT code for the band gap and the permittivities, and pydefect 0.10.1 for the correction", "known_error": "This sort of defect wasn't checked systematically, but donors' levels deeper than 0.1 eV were 0.3 eV from measured ones on average, and anion vacancies' 0.5 eV."}, "notes": ["Charges from +2 to 0 were calculated, in a supercell of 48 atoms whose images lie 10.8 Å apart. There, at one mean-value k-point, away from Γ, VASP relaxed six defect structures with PBEsol, and then, with r²SCAN+rVV10, the best at each charge that the defect held. A relaxation stops, often at its first step in the second functional, once it is predicted to gain under 4 meV more in the first or 8 meV in the second, and that gain is counted. One that runs out of steps may have up to 50 meV left. The size correction (after Kumagai and Oba) uses a static permittivity of 7.8 to 8.1 by axis.", "Only its likeliest places were calculated, so a lower one may have been missed. Only the nearest neighbours are listed, so longer bonds may be left out.", "The remaining notes are on the crystal's structure and ground state.", "The gap in r²SCAN+rVV10 is typically 20 to 30% too narrow, by our tests."], "caution": "Some of these results are doubtful; see the notes after them.", "values": {"host_band_gap_eV": 3.0, "stable_charges": null, "transition_levels": [{"charges": "+2/+1", "above_valence_band_eV": null, "below_conduction_band_eV": null}, {"charges": "+1/0", "above_valence_band_eV": null, "below_conduction_band_eV": null}]}, "structure": {"cell": {"a": 13.558, "b": 4.078, "c": 7.106, "beta": 99.82}, "sites": [["Mg", "2a", 0, 0, 0], ["Mg", "2a", 0.2461, 0, 0.7402], ["Zn", "2a", 0.4944, 0, 0.492], ["Zn", "2a", 0.7483, 0, 0.2495], ["Se", "2a", 0.1913, 0, 0.0683], ["Se", "2a", 0.4371, 0, 0.8005], ["Se", "2a", 0.6781, 0, 0.5452], ["Se", "2a", 0.932, 0, 0.3161]], "relaxed_in": "r²SCAN+rVV10", "starting_structure": "a calculated one from the Alexandria database"}, "ground_state": {"method": "r²SCAN+rVV10", "program": "our DFT code", "energy_above_hull_meV_per_atom": 26, "magnetic_order": "none"}, "notes_on_the_results": {"notes": ["VASP then ran HSE06 on two of the defect's structures and on the perfect cell, with the atoms held. Those are the states that were stable in r²SCAN or might become so, and the hybrid hasn't tested any other charge. The valence-band top is the perfect cell's highest level, moved by r²SCAN's step from its k-point to the true top, and the gap of 3.0 eV is HSE06's by our DFT code.", "As the Fermi level rises through the gap, the defect's charge seems to go from +2 to +1, then 0. (+2/+1) isn't settled: at a charge of +1, the study in r²SCAN, with self-interaction taken out, traps its electron, and the hybrid binds it less than that study does, and by under 0.6 eV if at all, on a structure from that study. (+1/0) isn't settled: at a charge of +1, the study in r²SCAN, with self-interaction taken out, traps its electron, and the hybrid binds it less than that study does, and by under 0.6 eV if at all, on a structure from that study. It isn't known whether the defect can turn negative.", "Counting from the valence-band top, the study from r²SCAN+rVV10's energies, in the same gap, has (+2/+1) at 2.58 eV; (+1/0) not settled. That study's energy at a charge of +1 isn't plain r²SCAN's, whose self-interaction tends to spread a carrier. The trapped electron's energy is taken from its orbital, as calculated in the same structure without that carrier. Not all of that study's levels are settled.", "At a charge of +2, it has 4 Se at 2.48 Å.", "With self-interaction taken out, the study in r²SCAN traps an electron 0.42 eV from the conduction-band bottom, at a charge of +1. Methods can differ by half an eV or more on such a carrier, even on one structure.", "These further numbers aren't settled. A state at a charge of +1 isn't counted, since a carrier is bound less than in r²SCAN with its self-interaction taken out. If it is counted, then by HSE06's own states, at +2 and +1, (+2/+1) lies 0.00 eV inside the conduction band.", "HSE06 often makes so wide a gap too narrow, by a few tenths of an eV or, in the widest, by over 2 eV, so levels may lie further from one edge or both than is given, and one just inside the true gap may be missed.", "Another form of this crystal is 2 meV per atom lower, so this one may be unstable to a distortion that this supercell can't hold."]}, "run_times": {"this_property": ["Our DFT code, r²SCAN single point, 2 runs (8 atoms): 10 s (60 k-points) and 20 s (225 k-points) on 4 vCPUs (AMD EPYC).", "Our DFT code, r²SCAN single point with band energies, 3 runs (8 atoms): from 9 s (60 k-points, bands at 5 k-points) to 26 s (96 k-points, bands at 4 k-points) on 4 vCPUs, summing to 60 s.", "Our DFT code, HSE06 single point (8 atoms, 64 k-points): 33 s on 16 vCPUs (AMD EPYC).", "Our DFT code, r²SCAN DFPT Γ-point phonons, permittivity and Born charges with their ground state (8 atoms, 80 k-points, further k-points of its own for the field's response): 43 s on 16 vCPUs (AMD EPYC).", "pydefect, finite-size charge corrections, 11 runs: 2 to 4 s each on 4 vCPUs, summing to 29 s.", "Its runs, timed or not, include those on the perfect crystal, and the semilocal search for the defect's structures."]}}